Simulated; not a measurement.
{"formula": "FrFeS2", "space_group": "C2/c", "property": "magnetic ordering temperature, exchange couplings and magnons", "method": {"name": "r²SCAN linear response, with a classical Monte Carlo", "program": "The DFT code and UppASD 6.0.2", "known_error": "On insulators it came within a fifth of the measured ordering temperature for 10 of 16 in our first test, but within a quarter for only 3 of 11 in a second, where it gave 0.5 to 5 times the measured one."}, "notes": ["The spins are turned slightly, with all the electrons free to relax, and the energy is mapped on E = −Σ J e·e over pairs of unit vectors, so a positive J favours parallel spins.", "The magnons are from linear spin-wave theory without anisotropy.", "The response is on a k-mesh of 80 points, with 92 empty bands and a smearing of 0.05 eV.", "The Curie–Weiss temperature is much rougher than an ordering temperature, and can have the wrong sign where couplings compete.", "A coupling's neighbours are the number of such pairs that an atom of its first site has, on average.", "With the same couplings, quantum spins S would have mean-field and Curie–Weiss temperatures (S + 1)/S times as large as these classical ones.", "For Cr, Mn, Fe and Ni, r²SCAN's couplings are about 1.1 to 1.7 times too strong (judging by Alaei et al., arXiv:2504.15764). Classical spins order too low, which partly hides that in the temperature.", "The values leave out spin–orbit coupling.", "The remaining notes are on the crystal's structure and ground state.", "Nearly all the compounds of Fr from which the hull is built are copies of like elements' compounds, so a missing competing phase is likelier than usual.", "Without a U, the gap in r²SCAN+rVV10 of a compound with moments on an open d shell can be several times too narrow.", "r²SCAN+rVV10 can choose the wrong magnetic order, or give one to a crystal that really has none."], "caution": "Some of these results are doubtful; see the notes after them.", "structure": {"cell": {"a": 7.545, "b": 12.352, "c": 5.511, "beta": 111.13}, "sites": [["Fr", "4e", 0, 0.147, 0.25], ["Fe", "4e", 0, 0.5013, 0.25], ["S", "8f", 0.1781, 0.4002, 0.0901]], "relaxed_in": "r²SCAN+rVV10", "starting_structure": "a guess, made by putting other elements into another crystal's structure, with its cell estimated from like compounds, by learned potentials and a fit to DFT's volumes"}, "values": {"neel_temperature_K": null, "mean_field_temperature_K": 1910, "curie_weiss_temperature_K": -2170, "model_keeps_the_order": true, "magnon_bandwidth_meV": 222, "fastest_magnon_speed_km_per_s": 94, "slowest_magnon_speed_km_per_s": 9.1, "mean_spins_with_what_they_induce_μB": {"Fe": 4.19}, "chief_couplings": [{"pair": "Fe–Fe", "distance_Å": 2.76, "neighbours": 2, "spins": "opposed", "J_meV": -260.2}, {"pair": "Fe–Fe", "distance_Å": 5.51, "neighbours": 2, "spins": "parallel", "J_meV": -15.1}, {"pair": "Fe–Fe", "distance_Å": 7.04, "neighbours": 2, "spins": "opposed", "J_meV": -1.1}, {"pair": "Fe–Fe", "distance_Å": 8.23, "neighbours": 2, "spins": "opposed", "J_meV": -1.0}, {"pair": "Fe–Fe", "distance_Å": 8.23, "neighbours": 4, "spins": "parallel", "J_meV": -0.1}]}, "ground_state": {"method": "r²SCAN+rVV10", "program": "dft", "energy_above_hull_meV_per_atom": 0, "magnetic_order": "antiferromagnetic"}, "notes_on_the_results": {"notes": ["In this calculation it is an insulator.", "All of one atom's couplings add up to: Fe +494 meV. In such a sum each counts as positive where it favours this order. The model fades them out between 7 and 14 Å, and each sum is of the faded ones, though the chief couplings are given whole. In the model, parallel spins lie 527 meV per spin above this order, with the structure held.", "In the model this order is stable against every small turn, so no spiral, canting or other order lies lower.", "In a classical Monte Carlo (UppASD) it orders at 172 K, against 1910 K in mean field. Its couplings of over a twentieth of the strongest join the spins only into chains. The Monte Carlo's figure then rests on what little holds the order together, and on the shape of the sample that was simulated, so it isn't given as a value. Whether and where the real crystal orders would also depend on quantum fluctuations and on the anisotropy, which is left out."]}, "run_times": {"this_property": ["r²SCAN single point (8 atoms, 75 k-points, spin-polarised, light settings): 61 s on 4 vCPUs (Intel Xeon).", "r²SCAN single point with exchange couplings (8 atoms, 80 k-points, spin-polarised): 1.8 min on 16 vCPUs (Intel Xeon).", "UppASD, classical Heisenberg Monte Carlo temperature scan with the model's ground state and spin waves (2 spins and 88 couplings per cell, supercells of some thousands of spins): 21 s on 16 vCPUs (AMD EPYC).", "Together these used 39 vCPU-minutes."]}}